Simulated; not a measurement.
{"formula": "InI", "space_group": "Cmcm", "property": "the electronic and static permittivities, Born charges and optical vibrations at Γ", "method": {"name": "the dielectric response, starting from the crystal as relaxed in r²SCAN", "program": "our DFT code", "run_in": "r²SCAN", "as_run": ["Our DFT code calculated the response to a field and the vibrations at Γ by perturbation theory in r²SCAN, for the relaxed crystal."], "by_quantity": ["birefringence: r²SCAN, of the electrons alone, at long wavelengths; in size", "refractive index: r²SCAN, of the electrons alone, at long wavelengths"], "in_general": "Perturbation theory gives the electronic permittivity and, except in most magnets, the Born charges. Where it can't take the ground state's functional, another stands in. Harmonic vibrations give the ions' part. Against measurements, r²SCAN's electronic permittivity was typically 5% off (HSE06's 2%), at worst 31% high or 66% low, and the top frequency 3%. Across 120 crystals, r²SCAN's static permittivity was typically 4% off below 20, and 21% above. Our DFT code gives the electrons' response and force constants. A repeat uses VASP. Our own scripts take slopes where runs give only forces or Berry phases, impose symmetry and sum rules, find the modes, and apply Gonze and Lee's formulas."}, "notes": ["Our DFT code calculated the response to a field and the vibrations at Γ by perturbation theory in r²SCAN, for the relaxed crystal."], "caution": "Some of these results are doubtful; see the notes after them.", "values": {"electronic_permittivity": 8.2, "static_permittivity": 49.8, "refractive_index": 2.864, "birefringence": 0.185, "lowest_optical_vibration_at_Γ_in_cm⁻¹": 18, "highest_vibration_at_Γ_without_the_longitudinal_shift_in_cm⁻¹": 82, "highest_vibration_at_Γ_with_the_longitudinal_shift_in_cm⁻¹": 108}, "structure": {"cell": {"a": 4.881, "b": 12.883, "c": 4.813}, "sites": [["In", "4c", 0, 0.1034, 0.25], ["I", "4c", 0, 0.3532, 0.25]], "relaxed_in": "r²SCAN", "starting_structure": "a measured one from the Crystallography Open Database"}, "notes_on_the_results": {"notes": ["Electronic permittivity ε∞, with the ions held: 7.67 along a, 8.20 along b and 8.73 along c, with a mean of 8.20. Well below the gap and above the vibrations, the mean gives a refractive index of 2.864, and the birefringence is 0.185.", "Born charges in e, as means over directions: In +2.49, I −2.49.", "Static permittivity, with the ions free and the cell held: 48.3 along a, 29.0 along b and 72.1 along c, with a mean of 49.8. Of the 41.6 that the ions add to the mean, 21.1 comes from the vibration at 32 cm⁻¹ (kinetic energy 53% In and 47% I), 13.5 from that at 40 cm⁻¹ (53% In and 47% I) and 6.93 from that at 57 cm⁻¹ (53% In and 47% I). The polar vibrations' mean frequency, weighted by what each adds and taken over inverse squares, is 37 cm⁻¹.", "Optical vibrations at Γ, without the longitudinal shift, in cm⁻¹: 18, 32*, 35, 40*, 54, 57*, 59, 60, 82. Those marked * are infrared-active. The lowest one's kinetic energy is 99% In, and the highest one's 54% I and 46% In. With the field that a long polar wave brings, the highest frequency in any direction is 108 cm⁻¹, and that vibration's kinetic energy is 53% In and 47% I.", "The lowest frequency is too near zero to tell whether the crystal would distort, since for such a vibration a real one under 20 cm⁻¹ can't be told from an imaginary one."], "on_the_method": {"caveats": ["The lowest frequency is too near zero to tell whether the crystal would distort, since for such a vibration a real one under 20 cm⁻¹ can't be told from an imaginary one."]}}, "run_times": {"this_calculation": ["Our DFT code, r²SCAN DFPT Γ-point phonons, permittivity and Born charges with their ground state (4 atoms, 120 k-points, 720-point k-mesh for the field's response in a reduced basis): 2.3 min on 16 vCPUs (Intel Xeon)."]}}